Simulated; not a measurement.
{"formula": "LaNi3PtB", "space_group": "P6/mmm", "property": "Bader charges", "method": {"name": "r²SCAN, with Bader's analysis of the density", "program": "our DFT code", "known_error": "In our tests on over 100 crystals, our DFT code's and VASP's mean charges of an element differed by 0.01 e in the median, and by about 0.3 e at most, in perchlorates, where our DFT code's match a calculation with all the electrons."}, "notes": ["Sites are numbered by element in the order of the structure's list, and are given only where an element's atoms differ by 0.05 e or more.", "A Bader charge is not an oxidation state: in a salt it's usually smaller, and in an alloy it also counts how the atoms share the space.", "Our own script averages the atoms' charges, and gives any maximum of the density on a bond between two like atoms of a non-metal or metalloid to those atoms.", "Electrons between the atoms, as in an electride, count as an atom's unless the density has a maximum there.", "The values leave out spin–orbit coupling."], "values": {"mean_charges_e": {"La": 1.49, "Ni": -0.1, "Pt": -0.84, "B": -0.34}, "charges_of_unlike_sites_e": {"La1": 1.55, "La2": 1.43}, "mean_basin_volumes_Å3": {"La": 19.1, "Ni": 12.1, "Pt": 19.5, "B": 7.9}}, "structure": {"cell": {"a": 5.19, "c": 7.109}, "sites": [["La", "1a", 0, 0, 0], ["La", "1b", 0, 0, 0.5], ["Ni", "6i", 0.5, 0, 0.3066], ["Pt", "2c", "1/3", "2/3", 0], ["B", "2d", "1/3", "2/3", 0.5]], "relaxed_in": "r²SCAN", "starting_structure": "a calculated one from the Open Quantum Materials Database"}, "ground_state": {"method": "r²SCAN", "program": "our DFT code", "energy_above_hull_meV_per_atom": 37, "magnetic_order": "none"}, "run_times": {"this_property": ["Our DFT code, r²SCAN single point with Bader charges (12 atoms, 700 k-points): 68 s on 4 vCPUs (Intel Xeon)."]}}